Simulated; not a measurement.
{"formula": "TbMn4Al8", "space_group": "I4/mmm", "property": "surface energy and work function", "of": {"face": "(1 0 0)", "terminations": ["TbAl4, with Al at 1.40 Å beneath it as cut", "Al, with Al at 0.57 Å and 4 Mn at 0.82 Å beneath it as cut"]}, "method": {"name": "r²SCAN on a slab", "program": "our DFT code", "known_error": "In our r²SCAN tests on four faces of Fe and Ni, work functions were 0.25 to 1.0 eV too low, and Fe's mean surface energy matched measurement; other magnets' are untested."}, "notes": ["The slab was started in the crystal's magnetic order, and no other was tried at the face.", "The surface stress is rough: in our test on one face of a metal, it went from 0.8 to 1.9 N/m with the mesh and the thickness.", "The moments are sizes, for each element's outermost atoms, however deep those lie. Each is within a sphere whose radius is about 0.4 of its atom's shortest bond, so a change in that bond at the face changes the value by that alone.", "The cut breaks 24.3 Al–Al (2.78 to 3.23 Å), 17.7 Mn–Al (2.57 to 2.69 Å), 8.8 Tb–Mn (3.39 Å) and 6.6 Tb–Al (3.05 to 3.22 Å) bonds per nm², for the two new faces together.", "The slab's two sides differ, so its energy and stress are their means, and any pair of numbers is in the order of the terminations.", "The slab is bare and stoichiometric. A learned potential (PET-OMat) chose its cut and starting positions, from which r²SCAN relaxed it, with its middle held. A reconstruction may have been missed, and no other thickness was tried.", "The remaining notes are on the crystal's structure and ground state.", "Tb is calculated as trivalent, with its 4f electrons held in the core, so their moment and levels are left out. Its PAW file is pslibrary's, regenerated with an added f projector that was set by agreement with VASP.", "A non-collinear magnetic order, of which none was calculated, may be lower.", "r²SCAN can give a metal moments that are too large, or that the real one lacks, and can choose the wrong order."], "caution": "The crystal's structure or ground state is in some doubt; see the notes after the results.", "structure": {"cell": {"a": 8.897, "c": 5.088}, "sites": [["Tb", "2a", 0, 0, 0], ["Mn", "8f", 0.25, 0.25, 0.25], ["Al", "8i", 0.3423, 0, 0], ["Al", "8j", 0.2787, 0.5, 0]], "relaxed_in": "r²SCAN", "starting_structure": "a calculated one from the Materials Project", "slab": {"atoms": 52, "thickness_A": 17.8, "surface_cell": {"a": 5.09, "b": 8.9, "gamma": 90.0}}}, "values": {"mean_surface_energy_J_per_m2": 1.55, "work_function_eV": [4.2, 4.46], "mean_tensile_surface_stress_averaged_over_directions_N_per_m": 0.3, "outer_atoms_move_out_from_slab_middle_A": [{"Tb": -0.07, "Al": 0.02}, {"Al": -0.08}], "moment_within_spheres_of_topmost_atoms_μB": [{"Mn": 2.92}, {"Mn": 3.33}], "their_moment_within_spheres_in_the_crystal_μB": [{"Mn": 2.75}, {"Mn": 2.75}]}, "ground_state": {"method": "r²SCAN", "program": "our DFT code", "energy_above_hull_meV_per_atom": 0, "magnetic_order_without_4f_moments": "antiferromagnetic"}, "notes_on_the_results": {"notes": ["The remaining notes are on the crystal's structure and ground state.", "Against the structure on which the magnetic orders were first compared, the lowest one's relaxation strains the crystal by up to 2.2% and shifts atoms by up to 0.04 Å."]}, "run_times": {"this_property": ["The learned potential PET-OMat, first guess at the structure, which DFT may not use (26 atoms): 10 s on 4 vCPUs (AMD EPYC).", "The learned potential PET-OMat, screening and relaxations of candidate slabs, 4 runs: from 52 s (at most 96 atoms, 1 face) to 3.1 min (at most 191 atoms, 6 faces) on 16 vCPUs (AMD EPYC), summing to 6.2 min.", "Our DFT code, r²SCAN relaxation in a fixed cell, 5 runs (spin-polarised, cell with vacuum, 5 steps): from 1.9 min (52 atoms, 24 k-points) to 6.2 min (78 atoms, 20 k-points) on 16 vCPUs (AMD EPYC), summing to 17 min.", "Our DFT code, r²SCAN single point, 8 runs (spin-polarised): from 58 s (26 atoms, 616 k-points) to 9.2 min (78 atoms, 42 k-points, cell with vacuum) on 16 vCPUs (AMD EPYC), summing to 26 min.", "Together these used 13 vCPU-hours.", "These runs were for 5 cuts of its faces together."]}}